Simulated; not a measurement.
{"formula": "Ni3RuPt", "space_group": "P-1", "property": "relaxed structure and formation energy", "method": {"name": "r²SCAN", "program": "dft", "known_error": "On magnetic metals in our tests, it missed measured formation enthalpies by 0.08 eV per atom and volumes by 2% on average. Its competing phases and elements may have used any of our builds. Put on one zero, their energies agreed within 0.13 meV per atom in nine of ten, but about one magnetic run in fifty ended in another state."}, "notes": ["A learned potential took the relaxation's first steps, and DFT finished it. No distortion of lower symmetry was looked for, except any that an order of spins or orbitals brings, so the crystal may be unstable against one.", "The values with spin–orbit coupling rest on a further run, with no atom moved and the spins started along c. All the others leave it out.", "The hull is built from a list of measured and predicted phases of these elements, in the same method. Most of those were relaxed by a learned potential and then loosely by DFT, which in a few left the potential's cell as it was.", "In our tests the cohesive energies of 22 transition metals missed by 0.4 eV per atom on average, and a compound carries its elements' errors in proportion.", "The states at the Fermi level are averaged over about 0.1 eV.", "A label such as Ni1 counts that element's sites, in the structure's order.", "The formation energy is relative to ferromagnetic fcc Ni, hcp Ru and fcc Pt.", "Our list of phases has no other structure of this formula, so none was compared.", "The magnetic orders were compared without spin–orbit coupling, which is strong on Ru, and can change which is lowest.", "r²SCAN can give a metal moments that are too large, or that the real one lacks, and can choose the wrong order."], "values": {"formation_energy_eV_per_atom": 0.032, "energy_above_hull_meV_per_atom": 104, "cohesive_energy_eV_per_atom": 5.16, "band_gap_eV": 0.0, "states_at_fermi_level_per_eV_per_atom": 1.22, "unenhanced_sommerfeld_coefficient_mJ_per_K2_per_mol_of_atoms": 2.88, "density_g_per_cm3": 12.76, "volume_Å3_per_atom": 12.3, "magnetic_order": "ferromagnetic", "kind_of_order_is_decided_in_this_method": true, "net_moment_μB_per_formula_unit": 3.42, "formation_energy_with_spin_orbit_eV_per_atom": 0.031, "band_gap_with_spin_orbit_eV": 0.0, "states_at_fermi_level_with_spin_orbit_per_eV_per_atom": 1.28, "dimensions_of_bonding": 3, "is_polar": false, "nearest_neighbours_Å": {"Ru–Ru": 2.5, "Ni–Ni": 2.51, "Ni–Pt": 2.54}, "neighbours": {"Ni1": "6 Ni at 2.51 to 2.70 Å, 4 Ru (1 at 2.54, 2 at 2.59 and 1 at 2.61 Å) and 2 Pt at 2.57 and 2.60 Å [cuboctahedron]", "Ni2": "6 Ni at 2.53 to 2.65 Å, 3 Ru (1 at 2.53, 1 at 2.55 and 1 at 2.60 Å) and 3 Pt (1 at 2.59, 1 at 2.60 and 1 at 2.62 Å) [cuboctahedron]", "Ni3": "4 Pt at 2.54 to 2.64 Å, 6 Ni at 2.54 to 2.65 Å and 2 Ru at 2.62 and 2.63 Å [cuboctahedron]", "Ru": "1 Ru at 2.50 Å, 9 Ni at 2.53 to 2.63 Å and 2 Pt at 2.61 and 2.64 Å [cuboctahedron]", "Pt": "9 Ni at 2.54 to 2.64 Å, 2 Ru at 2.61 and 2.64 Å and 1 Pt at 2.69 Å [cuboctahedron]"}, "lowest_mixture_of_other_formulas": [{"formula": "Ni3Pt", "space_group": "Pm-3m", "share_of_atoms": 0.8, "formation_energy_eV_per_atom": -0.09, "structure_is_from": "the Materials Project"}, {"formula": "Ru", "share_of_atoms": 0.2}], "energy_above_that_mixture_meV_per_atom": 104}, "structure": {"cell": {"a": 4.459, "b": 4.53, "c": 6.837, "alpha": 109.34, "beta": 102.81, "gamma": 99.16}, "sites": [["Ni", "2i", 0.2379, 0.3963, 0.0511], ["Ni", "2i", 0.2419, 0.0043, 0.247], ["Ni", "2i", 0.2525, 0.5976, 0.4503], ["Ru", "2i", 0.2569, 0.8047, 0.8578], ["Pt", "2i", 0.2618, 0.2082, 0.6535]], "relaxed_in": "r²SCAN", "before_relaxation": {"source": "a calculated one from the Alexandria database", "space_group": "P-1", "cell": {"a": 4.468, "b": 4.555, "c": 6.865, "alpha": 109.34, "beta": 102.21, "gamma": 98.89}, "sites": [["Ni", "2i", 0.2398, 0.4021, 0.0539], ["Ni", "2i", 0.2431, 0.008, 0.2443], ["Ni", "2i", 0.2477, 0.5965, 0.4517], ["Ru", "2i", 0.2574, 0.8039, 0.8573], ["Pt", "2i", 0.2613, 0.2059, 0.6536]]}}, "run_times": {"relaxation_and_ground_state": ["The learned potential PET-OMat, first guess at the structure, which DFT may not use (10 atoms): 12 s on 4 vCPUs (AMD EPYC).", "r²SCAN single point (10 atoms, 84 k-points, spin-polarised): 51 s on 4 vCPUs (Intel Xeon).", "r²SCAN single point, 45 runs: from 17 s (10 atoms, 420 k-points, light settings) to 3.9 min (20 atoms, 480 k-points, spin-polarised) on 16 vCPUs, summing to 47 min.", "r²SCAN relaxation, 8 runs: from 32 s (10 atoms, 320 k-points, spin-polarised, 6 steps) to 3.7 min (20 atoms, 192 k-points, spin-polarised, 9 steps) on 16 vCPUs, summing to 13 min.", "r²SCAN single point, with its SCF unconverged, 3 runs (10 atoms, 420 k-points, spin-polarised, light settings): 5.7 to 6.2 min each on 16 vCPUs (Intel Xeon), summing to 18 min.", "r²SCAN single point, 3 runs (10 atoms, 420 k-points, spin-polarised, light settings): 3.2 to 5.1 min each on 32 vCPUs (Intel Xeon), summing to 12 min.", "r²SCAN single point, 6 runs (10 atoms, 420 k-points, spin-polarised, light settings): 2.0 to 8.7 min each on 16 vCPUs, summing to 33 min.", "r²SCAN single point with band energies, 2 runs (10 atoms, 960 k-points, bands at 434 k-points, spin-polarised): 54 s to 2.0 min each on 16 vCPUs.", "r²SCAN single point with density of states (10 atoms, 160 k-points, 1,280-point k-mesh for the density of states, spin-polarised): 26 s on 16 vCPUs (AMD EPYC).", "r²SCAN+SOC single point with density of states (10 atoms, 160 k-points, 1,280-point k-mesh for the density of states): 3.6 min on 16 vCPUs (Intel Xeon).", "Together these used 38 vCPU-hours."]}}